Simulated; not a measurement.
{"formula": "Hf2MnFe3", "space_group": "R-3m", "property": "surface energy and work function", "of": {"face": "(1 0 -1 1)", "terminations": ["Hf, with Fe at 0.50 Å beneath it as cut", "MnFe2, with Hf at 1.52 Å beneath it as cut"]}, "method": {"name": "r²SCAN on a slab", "program": "dft", "known_error": "In our r²SCAN tests on four faces of Fe and Ni, work functions were 0.25 to 1.0 eV too low, and Fe's mean surface energy matched measurement; other magnets' are untested."}, "notes": ["The slab was started in the crystal's magnetic order, and no other was tried at the face.", "The surface stress is rough: in our test on one face of a metal, it went from 0.8 to 1.9 N/m with the mesh and the thickness.", "The moments are sizes, for each element's outermost atoms, however deep those lie. Each is within a sphere whose radius is about 0.4 of its atom's shortest bond, so a change in that bond at the face changes the value by that alone.", "The slab's two sides differ, so its energy and stress are their means, and any pair of numbers is in the order of the terminations.", "The slab is bare and stoichiometric. A learned potential (PET-OMat) chose its cut and starting positions, from which r²SCAN relaxed it, with its middle held. A reconstruction may have been missed, and no other thickness was tried.", "The values leave out spin–orbit coupling.", "The remaining notes are on the crystal's structure and ground state.", "r²SCAN puts the magnetic metals Cr, Fe and Co too low in energy beside many of their compounds, so one that has been made can seem unstable, most of all where that element is among its competing phases.", "r²SCAN can give a metal moments that are too large, or that the real one lacks, and can choose the wrong order."], "values": {"mean_surface_energy_J_per_m2": 2.45, "work_function_eV": [3.83, 4.1], "mean_tensile_surface_stress_averaged_over_directions_N_per_m": 0.4, "outer_atoms_move_out_from_slab_middle_A": [{"Hf": -0.1}, {"Mn": 0.09, "Fe": -0.15}], "moment_within_spheres_of_topmost_atoms_μB": [{"Hf": 0.46, "Fe": 2.83, "Mn": 2.71}, {"Hf": 0.62, "Fe": 2.65, "Mn": 3.6}], "their_moment_within_spheres_in_the_crystal_μB": [{"Hf": 0.64, "Fe": 2.37, "Mn": 2.73}, {"Hf": 0.64, "Fe": 2.37, "Mn": 2.73}]}, "structure": {"cell": {"a": 4.951, "c": 12.396}, "sites": [["Hf", "6c", 0, 0, 0.3755], ["Mn", "3a", 0, 0, 0], ["Fe", "9d", 0.5, 0, 0.5]], "relaxed_in": "r²SCAN", "starting_structure": "a calculated one from the Alexandria database", "slab": {"atoms": 18, "thickness_A": 12.2, "surface_cell": {"a": 4.95, "b": 5.02, "gamma": 119.5}}}, "ground_state": {"method": "r²SCAN", "program": "dft", "energy_above_hull_meV_per_atom": 14, "magnetic_order": "ferrimagnetic"}, "notes_on_the_results": {"notes": ["The cut breaks 27.7 Hf–Fe (2.92 to 2.96 Å), 13.9 Hf–Mn (2.91 Å), 9.2 Fe–Fe (2.48 Å), 4.6 Hf–Hf (3.04 Å) and 4.6 Mn–Fe (2.51 Å) bonds per nm², for the two new faces together."]}, "run_times": {"this_property": ["The learned potential PET-OMat, first guess at the structure, which DFT may not use (6 atoms): 7 s on 4 vCPUs (AMD EPYC).", "The learned potential PET-OMat, screening and relaxations of candidate slabs, 4 runs (at most 96 atoms): from 28 s (1 face) to 2.2 min (12 faces) on 16 vCPUs, summing to 4.1 min.", "r²SCAN relaxation in a fixed cell, 6 runs (spin-polarised, cell with vacuum, 5 steps): from 46 s (18 atoms, 64 k-points) to 6.4 min (36 atoms, 36 k-points) on 16 vCPUs, summing to 20 min.", "r²SCAN single point, 12 runs (spin-polarised): from 37 s (6 atoms, 1,936 k-points) to 6.2 min (36 atoms, 77 k-points, cell with vacuum) on 16 vCPUs, summing to 29 min.", "Together these used 14 vCPU-hours.", "These runs were for 6 cuts of its faces together."]}}